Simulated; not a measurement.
{"formula": "LaVO3", "space_group": "Imma", "property": "band gap", "method": {"name": "HSE06, without phonons or spin–orbit coupling", "program": "dft", "known_error": "In our tests on seven magnetic oxides of Ti or V, HSE06's gap was 0.9 to 2.2 eV wider than the measured one."}, "notes": ["Whether the gap is direct is judged in the zone of the magnetic cell, which is twice as large as the crystal's primitive cell and folds its bands.", "Excitations within a partly filled d shell can absorb light far below this gap.", "The remaining notes are on the crystal's structure and ground state.", "r²SCAN+U can choose the wrong magnetic order, or give one to a crystal that really has none.", "With a U, an order of the d orbitals can distort a crystal far more than it really does."], "caution": "The crystal's structure or ground state is in some doubt; see the notes after the results.", "values": {"band_gap_eV": 2.7, "gap_type": "indirect, but nearly direct", "least_direct_gap_eV": 2.72, "sizes_of_the_largest_moments_within_atomic_spheres_μB": {"V": 1.5}}, "measured": ["Measured on LaVO3 (Pnma): optical gap 1.0 eV (indirect absorption edge, approximate).", "Measured on LaVO3 (perovskite, Pnma): optical gap 1.0 eV (approximate value).", "Measured on LaVO3 (phase not stated): ordered moment 1.31 μB (for V, 4.2 K).", "Measured on LaVO3 (distorted perovskite): ordered moment 1.3 μB (for V, 4.2 K, neutron diffraction)."], "structure": {"cell": {"a": 5.458, "b": 7.947, "c": 5.582}, "sites": [["La", "4e", 0, 0.25, 0.4954], ["V", "4a", 0, 0, 0], ["O", "4e", 0, 0.25, 0.9188], ["O", "8g", 0.25, 0.0452, 0.25]], "relaxed_in": "r²SCAN+U (U = 1 eV on V)", "starting_structure": "a calculated one from the Open Quantum Materials Database"}, "ground_state": {"method": "r²SCAN+U", "program": "dft", "energy_above_hull_meV_per_atom": 0, "band_gap_eV": 1.17, "magnetic_order": "antiferromagnetic"}, "notes_on_the_results": {"notes": ["The remaining notes are on the crystal's structure and ground state.", "The crystal's relaxation began in space group R-3c with 10 atoms in the primitive cell, and didn't keep that symmetry.", "The lowest calculated mixture of competing phases rests on the fitted energy of V, with which that metal's compounds are usually off by 0.1 eV for each of its atoms, and seldom by over 0.3. Alloys and other metal-rich compounds of V are left out in r²SCAN+U, and one of them might lower the mixture."]}, "run_times": {"this_property": ["HSE06 single point with band energies (20 atoms, 32 k-points, bands at 4 k-points, spin-polarised): 46 s on 16 vCPUs (AMD EPYC)."]}}